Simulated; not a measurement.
{"film": "amorphous Ga–Zn oxide (Ga:Zn = 1:2)", "defect": "one added H", "series": "Added H atoms in amorphous Ga–Zn oxide (Ga:Zn = 1:2), from site to site", "method": "Plane-wave PAW DFT in our DFT code, at the one k-point (¼, ¼, ¼) and at the film's own fixed lattice. r²SCAN found the structures, with the middle of a smooth cutoff at 330 eV in the searches and then at 540 eV. HSE06, DD-PBE0 and HISS are single points at those structures, at 510 eV. DD-PBE0 has 1/ε∞ = 0.302 of exact exchange, by the film's calculated ε∞, and HISS is a double range-separated hybrid. An even number of electrons was relaxed without spin, and then tested for a lower magnetic state in r²SCAN, but in the hybrids only at saddles with a narrow gap. \"HSE06, relaxed\" is no single point, but has each structure converged again in HSE06. At each charge DFT relaxed starting structures about the site, and for a full shell that stayed there a learned potential proposed more. The lowest form at the site was taken, which needn't be the lowest in the cell. Where hops were searched, it then settled, step by step, into any lower minimum that it reaches with its electrons kept, either over less than 0.2 eV or, if that minimum is no hop away, by a way no higher than its lowest hop. Values are for the settled form unless they say otherwise. H was searched throughout one sphere, of radius 3.5 Å about an O, so its forms lie at different places. At +1 it's a hydroxyl. At −1 it was searched as H⁻ on metal, and separately as a hydroxyl beside two electrons that metals trap within 4.2 Å of the H, and a level takes the lower of those in each method unless it says otherwise. That second search mostly began by drawing two metals together as the O between them made way. It had no learned potential, hops or settling, so how fast its form arises is unknown, and charge 0 wasn't started from it. A hop moves an O or H by over 1.5 Å to another site, or changes what an H is bonded to. It keeps any trapped electrons at every minimum and saddle on its way, and in r²SCAN has a barrier back of at least 0.15 eV. Its barrier is r²SCAN's highest saddle over the start, with no zero-point energy or correction for images. Where it has several, those within 0.1 eV of that one were tested too, and some lower ones, as where its prefactor is large. Its rate adds the waiting time over any of them that lengthens the wait by a quarter or more in some method. An untested one may still be the slowest. A rate is along that one way, and counts no time in any minimum but the start. A hop's end may fall further. A single hop may be undone, so these aren't the activation energies of diffusion. Climbing-image nudged elastic bands (NEBs) ran towards the likeliest neighbouring minima. A saddle was sought at each hump, and any that converged was relaxed down both sides, until saddles, or NEBs with no hump, joined the two ends, or a few rounds had run. The lowest hops found are given, with each sort of end in turn. Rates are from harmonic transition-state theory with quantum modes and no thermal expansion, times Skodje and Truhlar's tunnelling factor for a parabolic barrier. A prefactor is one saddle's rate divided by exp(−barrier/kT), so it includes the zero-point energy, which the barrier leaves out. Every method's rate has r²SCAN's prefactor, in which any other mode within 15 cm⁻¹ of zero counts as 15. The modes are the whole cell's, at the lower cutoff. Structures and charges are r²SCAN's. In, Ga and Zn count as bonded to O within 2.65, 2.35 and 2.5 Å, and to H within 2.45, 2.2 and 2.25. A bond to O is broken or made if it passes that by 0.15 Å on both sides. Coordinates are in Å from the O, the vacant site, the H or the middle of two H.", "film's_making": "The film is modelled by 7 cubic, periodic and stoichiometric cells of 156 atoms, with no surface and no hydrogen of their own. A learned potential cooled each from a melt, at 30 K/ps from 1,900 to 700 K, at no pressure. Most compositions were cooled more slowly, but those like this one then tend to crystallise. 1 more of this film's cells was dropped for beginning to crystallise. r²SCAN relaxed the cells to zero pressure, though a cube keeps a shear stress of about 1 GPa, and aged them: it put a vacancy (neutral, and +2) or a proton at each O, or a hydride beside each metal atom, relaxed, undid that and relaxed again, and kept any form that was over 0.04 eV lower with no O–O or metal–metal bond. A wider search can still find lower ones. A sputtered or ALD film isn't made so, and its structure may differ.", "known_errors": "At 34 sites r²SCAN's search was repeated with twice the effort and another seed. Of their 50 lowest barriers, 37 stayed within 0.05 eV. The rest moved by a median of 24%, and three several-fold, mostly as the defect began in another form. At the full cutoff and with opposite finite differences, 12 hops' r²SCAN prefactors moved by 0.08 of a decade (root mean square; 20%), but the harmonic approximation itself wasn't tested. Converged again in cells eight times as large, in r²SCAN at the lower cutoff, 61 barriers moved by 0.10 eV (root mean square; 12% of their mean), and most where the defect rearranges the film widely. Nine more had saddles whose filled level lay over r²SCAN's conduction edge or within 0.3 eV of it, and at least four of those ionised. Even with their electrons kept at the defect, the nine fell by 25% on average (17% in HSE06 at those structures), and two by over 75%. At the same structures, 31 r²SCAN barriers differed in VASP by 0.05 eV (root mean square; 6%). Against the RPA at the same structures, 36 barriers of defects with H were on average 12% lower in r²SCAN, and 7 to 8% in HSE06 and DD-PBE0, while HISS's scattered by 12%. For 24 of bare vacancies, the root mean square difference was 5% in HSE06 and DD-PBE0, 10% in r²SCAN and 14% in HISS. ", "lab_check": "We found no measurement of single hops in a film, or of H⁻'s, so only H⁺'s long-range diffusion was tested. For H⁺ in crystalline In₂O₃, HSE06's diffusivity at 450 °C was 6 times the measured one, within our bar of 30 times, but its activation energy was 44% (0.21 eV) too high, which misses our bar of 25%. In amorphous InGaZnO₄, HSE06's diffusivity (a geometric mean of eight cells) was off from four measured ones by a factor of 12 (from the logarithms' root mean square), within the bar of 30, being about 12 times too low at 100 °C and 19 times too high at 400. Its activation energy was 54% (0.44 eV) over the slope through those four, which misses the bar of 25%, and the other methods' were 46 to 68% over. The search was widened after the first comparison, in which HSE06 had a factor of 14 and 61%. The four are from one study, by way of a later paper's figure, of films rich in H whose ratio we took to be 1:1:1, and don't lie on one line: deuterium's slope up to 200 °C is 0.89 eV, and H's from 300 °C is 1.29. In crystalline ZnO, where we set no bar as measured slopes disagree, HSE06's diffusivity at 300 °C was about 85 times two measured ones, which traps may lower. Models of films' anneals and transistors' drift that were built on like calculations have missed their tests against measurements.", "cell": {"atoms": "Ga24 Zn48 O84", "side_Å": 12.56, "film's_density_g/cm³": 5.14}, "site": "cell 1, site 108, an O that was chosen at random, apart from its cell's others", "charges": [{"charge": "+1", "start": {"hydrogen_is": "a hydroxyl", "hydrogen": [{"nearest_O_Å": 0.98, "next_O_Å": 1.97, "between_those_O_Å": 2.88, "nearest_O's_metals": "Zn at 1.97 Å (4 O), Zn at 2.01 Å (5 O), Zn at 2.05 Å (4 O)", "Bader_charge_e": 0.6}]}, "search": "17 relaxations at neighbouring places, 27 NEBs and 36 saddles", "hops": [{"hop": "the proton moves to another O", "saddles_on_the_way": 1, "H_moves_Å": [1.92], "film's_change": {"furthest_move": "O by 0.30 Å"}, "saddle": {"its_unstable_mode_moves_most": "H", "hydrogen": [{"nearest_O_Å": 1.134, "next_O_Å": 1.34, "between_those_O_Å": 2.46, "nearest_O's_metals": "Zn at 1.98 Å (4 O), Zn at 2.00 Å (5 O), Zn at 2.02 Å (4 O)", "Bader_charge_e": 0.61}], "atoms_within_3.5_Å_of_the_moving_H_xyz": "H 0.00 0.00 0.00; O -0.44 0.59 -0.86; O 0.30 -0.91 0.94; Zn -2.13 0.14 0.14; Zn 1.23 0.09 -1.84; Zn 0.00 0.19 2.59; Zn 2.28 -0.60 1.11; Zn -0.96 -2.37 0.56; O 2.51 0.71 -0.30; O -1.66 1.23 1.73; Zn -1.01 2.18 -1.90; O -2.78 -1.60 0.66; Ga -1.15 2.88 1.11; O 1.86 -1.73 -2.13; O 0.63 3.17 1.00; Zn 2.37 2.39 0.61", "imaginary_wavenumber_cm⁻¹": 521}, "end": {"hydrogen_is": "a hydroxyl", "hydrogen": [{"nearest_O_Å": 0.991, "next_O_Å": 1.76, "between_those_O_Å": 2.74, "nearest_O's_metals": "Zn at 2.04 Å (4 O), Zn at 2.11 Å (4 O), Zn at 2.11 Å (5 O)", "Bader_charge_e": 0.59}]}, "end_over_the_start_eV": {"r²SCAN": -0.06, "HSE06": -0.04, "DD-PBE0": -0.03, "HISS": 0.0, "HSE06, relaxed": -0.04}, "barrier_eV": {"r²SCAN": 0.26, "HSE06": 0.29, "DD-PBE0": 0.32, "HISS": 0.37, "HSE06, relaxed": 0.29}, "barrier's_range_across_methods": {"eV": 0.1, "percent_of_their_mean": 34}, "zero-point_change_eV": -0.13, "rates": {"100 °C": {"prefactor_THz": 190.0, "log10_of_the_rate_per_second": {"r²SCAN": 10.7, "HSE06": 10.3, "DD-PBE0": 9.9, "HISS": 9.3, "HSE06, relaxed": 10.3}, "range_in_decades": 1.4, "H's_rate_over_D's": 3.6}, "250 °C": {"prefactor_THz": 61.0, "log10_of_the_rate_per_second": {"r²SCAN": 11.2, "HSE06": 11.0, "DD-PBE0": 10.7, "HISS": 10.2, "HSE06, relaxed": 11.0}, "range_in_decades": 1.0, "H's_rate_over_D's": 2.5}, "400 °C": {"prefactor_THz": 34.0, "log10_of_the_rate_per_second": {"r²SCAN": 11.6, "HSE06": 11.3, "DD-PBE0": 11.1, "HISS": 10.8, "HSE06, relaxed": 11.3}, "range_in_decades": 0.8, "H's_rate_over_D's": 2.1}}}, {"hop": "the proton moves to another O", "saddles_on_the_way": 1, "H_moves_Å": [1.37], "film's_change": {"furthest_move": "Zn by 0.49 Å", "bonds_broken": "1 Zn–O"}, "saddle": {"its_unstable_mode_moves_most": "H", "hydrogen": [{"nearest_O_Å": 1.239, "next_O_Å": 1.24, "between_those_O_Å": 2.45, "nearest_O's_metals": "Zn at 1.95 Å (4 O), Zn at 1.98 Å (4 O), Zn at 2.05 Å (4 O), Zn at 2.40 Å (5 O)", "Bader_charge_e": 0.61}], "atoms_within_3.5_Å_of_the_moving_H_xyz": "H 0.00 0.00 0.00; O 1.21 -0.16 0.19; O -1.14 -0.07 -0.48; Zn 0.02 -1.03 -1.71; Zn 1.41 1.51 1.18; Zn 1.20 -1.62 1.54; O -0.68 -2.13 1.55; O -0.34 2.27 1.58; O 1.19 0.49 -2.54; Zn -2.67 -0.93 0.49; Zn -2.03 1.27 -1.58; Zn 2.71 0.14 -1.16; O 1.59 2.78 -0.42; Ga -2.11 1.91 1.52; Ga 0.96 2.28 -2.09; Zn -1.00 -0.84 3.01; O -2.59 0.25 2.12; O 0.82 -2.76 -1.77; O 1.17 -0.51 3.18", "imaginary_wavenumber_cm⁻¹": 1058}, "end": {"hydrogen_is": "a hydroxyl", "hydrogen": [{"nearest_O_Å": 0.991, "next_O_Å": 1.84, "between_those_O_Å": 2.82, "nearest_O's_metals": "Zn at 1.99 Å (4 O), Zn at 2.04 Å (4 O), Zn at 2.06 Å (4 O)", "Bader_charge_e": 0.6}]}, "end_over_the_start_eV": {"r²SCAN": 0.34, "HSE06": 0.37, "DD-PBE0": 0.39, "HISS": 0.43, "HSE06, relaxed": 0.36}, "barrier_eV": {"r²SCAN": 0.57, "HSE06": 0.6, "DD-PBE0": 0.64, "HISS": 0.69, "HSE06, relaxed": 0.6}, "barrier's_range_across_methods": {"eV": 0.12, "percent_of_their_mean": 19}, "zero-point_change_eV": -0.14, "rates": {"100 °C": {"prefactor_THz": 1100.0, "log10_of_the_rate_per_second": {"r²SCAN": 7.3, "HSE06": 6.9, "DD-PBE0": 6.4, "HISS": 5.7, "HSE06, relaxed": 6.9}, "range_in_decades": 1.6, "H's_rate_over_D's": 4.9}, "250 °C": {"prefactor_THz": 270.0, "log10_of_the_rate_per_second": {"r²SCAN": 8.9, "HSE06": 8.6, "DD-PBE0": 8.3, "HISS": 7.8, "HSE06, relaxed": 8.6}, "range_in_decades": 1.1, "H's_rate_over_D's": 3.2}, "400 °C": {"prefactor_THz": 130.0, "log10_of_the_rate_per_second": {"r²SCAN": 9.9, "HSE06": 9.6, "DD-PBE0": 9.4, "HISS": 9.0, "HSE06, relaxed": 9.6}, "range_in_decades": 0.9, "H's_rate_over_D's": 2.5}}}, {"hop": "the proton moves to another O", "saddles_on_the_way": 2, "at_the_highest": "H turns on its O", "H_moves_Å": [3.18], "film's_change": {"furthest_move": "Zn by 0.55 Å", "move_over_0.5_Å": "1 Zn", "bonds_broken": "1 Zn–O", "bonds_made": "1 Zn–O"}, "saddle": {"its_unstable_mode_moves_most": "H", "hydrogen": [{"nearest_O_Å": 0.97, "next_O_Å": 2.48, "between_those_O_Å": 3.41, "nearest_O's_metals": "Ga at 1.87 Å (4 O), Zn at 2.01 Å (5 O)", "Bader_charge_e": 0.59}], "atoms_within_3.5_Å_of_the_moving_H_xyz": "H 0.00 0.00 0.00; O -0.45 0.82 -0.27; Zn 2.07 0.18 -0.99; Ga -2.29 0.50 -0.21; O 1.03 -1.76 1.40; Zn 0.31 2.53 -0.98; O 1.61 -1.53 -1.59; Zn -0.98 -2.40 1.13; O -2.58 -1.18 0.41; O -1.46 -1.40 -2.22; O -0.93 -0.36 2.87; O 1.56 1.56 -2.20; Zn 1.38 -2.85 -0.20; Ga -1.17 1.50 2.64; O -2.50 1.66 1.27; O 3.22 0.64 0.44", "imaginary_wavenumber_cm⁻¹": 334}, "end": {"hydrogen_is": "a hydroxyl", "hydrogen": [{"nearest_O_Å": 0.975, "next_O_Å": 2.15, "between_those_O_Å": 3.12, "nearest_O's_metals": "Ga at 1.93 Å (4 O), Zn at 2.06 Å (4 O), Zn at 2.09 Å (4 O)", "Bader_charge_e": 0.59}]}, "end_over_the_start_eV": {"r²SCAN": 0.52, "HSE06": 0.57, "DD-PBE0": 0.6, "HISS": 0.67, "HSE06, relaxed": 0.57}, "barrier_eV": {"r²SCAN": 0.82, "HSE06": 0.86, "DD-PBE0": 0.88, "HISS": 0.9, "HSE06, relaxed": 0.86}, "barrier's_range_across_methods": {"eV": 0.08, "percent_of_their_mean": 10}, "zero-point_change_eV": -0.05, "rates": {"100 °C": {"prefactor_THz": 170.0, "log10_of_the_rate_per_second": {"r²SCAN": 3.2, "HSE06": 2.7, "DD-PBE0": 2.3, "HISS": 2.1, "HSE06, relaxed": 2.7}, "range_in_decades": 1.1, "H's_rate_over_D's": 1.5}, "250 °C": {"prefactor_THz": 150.0, "log10_of_the_rate_per_second": {"r²SCAN": 6.3, "HSE06": 5.9, "DD-PBE0": 5.7, "HISS": 5.5, "HSE06, relaxed": 5.9}, "range_in_decades": 0.8, "H's_rate_over_D's": 1.4}, "400 °C": {"prefactor_THz": 140.0, "log10_of_the_rate_per_second": {"r²SCAN": 8.0, "HSE06": 7.7, "DD-PBE0": 7.6, "HISS": 7.4, "HSE06, relaxed": 7.7}, "range_in_decades": 0.6, "H's_rate_over_D's": 1.4}}}]}, {"charge": "−1", "start": {"hydrogen_is": "H on metal", "hydrogen": [{"nearest_O_Å": 2.307, "its_metals": "Ga at 1.63 Å (4 O), Zn at 1.80 Å (5 O)", "Bader_charge_e": -0.44}]}, "search": "22 relaxations at neighbouring places, 20 NEBs and 25 saddles", "ionising": "It can give electrons to the conduction band, as it becomes a hydroxyl. In r²SCAN the lowest such way found has its top 1.14 eV over the start. That is only an upper bound, and has no rate, since the band lies well over its true edge at this k-point.", "hops": [{"hop": "H moves among the metals", "saddles_on_the_way": 1, "H_moves_Å": [4.23], "film's_change": {"furthest_move": "Zn by 0.87 Å", "move_over_0.5_Å": "2 Zn and 2 O", "bonds_broken": "2 Ga–O and 1 Zn–O", "bonds_made": "1 Zn–O"}, "saddle": {"its_unstable_mode_moves_most": "H", "hydrogen": [{"nearest_O_Å": 2.354, "its_metals": "Ga at 1.57 Å (3 O)", "Bader_charge_e": -0.38}], "atoms_within_3.5_Å_of_the_moving_H_xyz": "H 0.00 0.00 0.00; Ga 1.55 -0.16 0.12; O 0.42 0.35 -2.29; O 1.49 1.09 1.64; Ga -1.16 -0.64 -2.12; O 1.52 -1.98 0.53; O -2.41 -0.82 -0.78; Zn 0.37 -2.10 2.14; Ga 1.20 2.76 0.89; O 0.32 3.06 -0.68; Zn 0.91 -2.76 -1.25; Zn -0.13 2.19 -2.32; O 3.29 0.23 -0.27; O -0.78 -2.45 -2.25", "imaginary_wavenumber_cm⁻¹": 31}, "end": {"hydrogen_is": "H on metal", "hydrogen": [{"nearest_O_Å": 2.619, "its_metals": "Zn at 1.56 Å (3 O)", "Bader_charge_e": -0.38}]}, "end_over_the_start_eV": {"r²SCAN": 0.32, "HSE06": 0.27, "DD-PBE0": 0.23, "HISS": 0.06, "HSE06, relaxed": 0.27}, "barrier_eV": {"r²SCAN": 0.68, "HSE06": 0.61, "DD-PBE0": 0.56, "HISS": 0.42, "HSE06, relaxed": 0.62}, "barrier's_range_across_methods": {"eV": 0.26, "percent_of_their_mean": 46}, "zero-point_change_eV": 0.03, "rates": {"100 °C": {"prefactor_THz": 0.33, "log10_of_the_rate_per_second": {"r²SCAN": 2.3, "HSE06": 3.3, "DD-PBE0": 4.0, "HISS": 5.9, "HSE06, relaxed": 3.2}, "range_in_decades": 3.5, "H's_rate_over_D's": 1.1}, "250 °C": {"prefactor_THz": 0.41, "log10_of_the_rate_per_second": {"r²SCAN": 5.1, "HSE06": 5.8, "DD-PBE0": 6.2, "HISS": 7.6, "HSE06, relaxed": 5.7}, "range_in_decades": 2.5, "H's_rate_over_D's": 1.0}, "400 °C": {"prefactor_THz": 0.45, "log10_of_the_rate_per_second": {"r²SCAN": 6.6, "HSE06": 7.1, "DD-PBE0": 7.5, "HISS": 8.5, "HSE06, relaxed": 7.0}, "range_in_decades": 2.0, "H's_rate_over_D's": 1.0}}}, {"hop": "from H on metal to a hydroxyl", "saddles_on_the_way": 1, "H_moves_Å": [3.99], "film's_change": {"furthest_move": "O by 0.68 Å", "move_over_0.5_Å": "1 O", "bonds_broken": "1 Ga–O and 1 Zn–O"}, "saddle": {"its_unstable_mode_moves_most": "H", "hydrogen": [{"nearest_O_Å": 1.349, "next_O_Å": 2.52, "between_those_O_Å": 2.87, "nearest_O's_metals": "Ga at 1.94 Å (5 O), Zn at 1.95 Å (4 O), Zn at 2.09 Å (5 O)", "its_metals": "Ga at 1.64 Å (3 O), Zn at 2.14 Å (5 O)", "Bader_charge_e": 0.01}], "atoms_within_3.5_Å_of_the_moving_H_xyz": "H 0.00 0.00 0.00; O 0.96 0.25 0.91; Ga -1.61 -0.27 -0.17; Zn 1.09 1.77 -0.52; Zn 2.28 -0.73 -0.15; O -1.76 0.83 1.60; Ga -0.04 0.49 2.55; O 2.24 0.61 -1.68; O -2.14 -1.89 0.59; O -2.78 0.08 -1.67; O -0.86 -2.35 -2.10; O -0.08 3.18 0.78; O -0.11 -1.47 2.95; Zn -0.51 -2.91 1.50; Ga -1.86 2.60 1.03; O 2.27 -2.37 -1.14", "imaginary_wavenumber_cm⁻¹": 1042}, "end": {"hydrogen_is": "a hydroxyl", "hydrogen": [{"nearest_O_Å": 0.992, "next_O_Å": 1.72, "between_those_O_Å": 2.7, "nearest_O's_metals": "Zn at 2.00 Å (4 O), Ga at 2.04 Å (5 O)", "Bader_charge_e": 0.58}], "trapped_electrons": {"of_the_highest_filled_level": "Ga with 3 O has 25% (and gains 0.79 e), Zn with 4 O has 18% (and gains 0.33 e)", "closest_of_those_metals": "Ga–Zn at 2.53 Å, against 3.24 in the perfect film"}}, "end_over_the_start_eV": {"r²SCAN": 0.46, "HSE06": 0.39, "DD-PBE0": 0.44, "HISS": 0.52, "HSE06, relaxed": 0.39}, "barrier_eV": {"r²SCAN": 1.32, "HSE06": 1.38, "DD-PBE0": 1.42, "HISS": 1.45, "HSE06, relaxed": 1.38}, "barrier's_range_across_methods": {"eV": 0.13, "percent_of_their_mean": 9}, "zero-point_change_eV": -0.06, "rates": {"100 °C": {"prefactor_THz": 51.0, "log10_of_the_rate_per_second": {"HSE06": -4.9, "DD-PBE0": -5.5, "HISS": -5.9, "HSE06, relaxed": -5.0}, "range_in_decades": 1.0, "H's_rate_over_D's": 3.0}, "250 °C": {"prefactor_THz": 25.0, "log10_of_the_rate_per_second": {"HSE06": 0.1, "DD-PBE0": -0.3, "HISS": -0.6, "HSE06, relaxed": 0.1}, "range_in_decades": 0.7, "H's_rate_over_D's": 2.0}, "400 °C": {"prefactor_THz": 18.0, "log10_of_the_rate_per_second": {"HSE06": 3.0, "DD-PBE0": 2.6, "HISS": 2.4, "HSE06, relaxed": 2.9}, "range_in_decades": 0.6, "H's_rate_over_D's": 1.7}}, "notes": ["At the saddle, in r²SCAN, the highest filled level lies over the conduction edge or within 0.3 eV of it, so in a larger cell the band may take its electrons."]}]}], "note_on_the_runs": "A run of rough relaxations has up to four, with the time of all and the steps of the longest.", "run_times": ["rough r²SCAN relaxations of a search, in our DFT code, 11 runs (157 atoms): 629 to 5,329 s each on 4 vCPUs (Intel Xeon).", "rough r²SCAN bands, with their saddles and descents, in our DFT code, 47 runs (157 atoms): 130 to 7,105 s each on 4 vCPUs (AMD EPYC, Intel Xeon).", "r²SCAN saddle search and single point, in our DFT code, 6 runs (157 atoms): 161 to 905 s each on 8 vCPUs (AMD EPYC, Intel Xeon).", "single points in HSE06, DD-PBE0, HISS, with the search for lower states, in our DFT code, 10 runs (157 atoms): 36 to 134 s each on one H100.", "HSE06 saddle search and single point, in our DFT code, 5 runs (157 atoms): 23 to 35 s each on one H100.", "r²SCAN relaxation and single point, in our DFT code, 5 runs (157 atoms): 170 to 581 s each on 8 vCPUs (AMD EPYC, Intel Xeon).", "HSE06 relaxation and single point, in our DFT code, 5 runs (157 atoms): 22 to 31 s each on one H100.", "the whole cell's rough r²SCAN force constants, by finite differences, in our DFT code, 7 runs (157 atoms): 153 to 198 s each on one H100."]}